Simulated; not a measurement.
{"material": "amorphous Al₆₂Si₂₁B₁₇ oxynitride with 47% N", "nominal_atomic_percent": {"Al": 26.96, "B": 7.39, "N": 26.56, "O": 29.95, "Si": 9.13}, "how_its_cells_were_made": "The learned potential PET-MAD-S 1.6 cooled 6 melts of about 100 atoms (starting temperature 3900 to 4200 K) at 110 to 120 K/ps, with its pressure corrected to DFT's, to 45% of their starting temperature, and then to 300 K in a few ps. VASP, in r²SCAN+rVV10 without spin, then relaxed each glass's atoms and volume at 0 K. Springs kept the hot anions from pairing. So fast a quench leaves more disorder than a real glass has, and the composition may really crystallise or unmix.", "cell": "Number 1 of 6. One cell's values scatter about the glass's.", "atoms_in_the_cell": {"Al": 27, "B": 7, "N": 26, "O": 30, "Si": 9}, "structure": {"method": "A learned potential's quench, last relaxed in r²SCAN+rVV10 by our DFT code.", "cubic_cell_side_angstrom": 10.174, "positions_angstrom": {"Al": [[10.11, 3.53, 5.19], [0.23, 8.84, 9.86], [6.69, 9.96, 1.81], [2.71, 7.07, 8.42], [7.12, 3.56, 1.03], [5.07, 4.27, 5.52], [4.83, 2.75, 3.08], [5.35, 8.58, 9.57], [5.36, 1.14, 9.51], [1.42, 3.56, 2.23], [3.13, 9.76, 6.61], [9.56, 8.5, 5.68], [0.69, 0.48, 1.83], [0.71, 6.18, 10.09], [8.42, 1.85, 3.22], [10.09, 3.18, 10.16], [1.0, 5.89, 4.55], [7.56, 3.7, 8.23], [6.14, 9.54, 6.85], [5.79, 5.65, 2.69], [9.86, 0.59, 8.06], [8.19, 7.86, 8.52], [5.37, 5.57, 9.87], [4.32, 9.84, 4.09], [3.75, 0.59, 1.39], [7.88, 6.97, 0.88], [0.15, 7.77, 2.6]], "B": [[4.31, 2.99, 0.4], [1.79, 4.16, 8.2], [7.19, 2.7, 5.01], [8.65, 1.36, 6.27], [2.0, 8.65, 4.47], [6.47, 2.11, 7.07], [3.62, 4.65, 1.47]], "N": [[5.54, 2.64, 1.15], [6.22, 2.3, 8.42], [3.38, 8.14, 4.01], [0.35, 4.41, 3.58], [4.01, 4.42, 0.14], [5.25, 9.88, 0.71], [4.84, 5.99, 6.22], [1.28, 2.37, 5.42], [6.68, 5.46, 1.09], [6.57, 3.28, 6.18], [9.73, 0.18, 6.14], [3.58, 1.78, 10.06], [1.28, 3.06, 8.93], [2.83, 1.22, 7.39], [0.36, 4.69, 0.98], [2.78, 5.8, 4.53], [6.79, 7.86, 7.22], [1.33, 5.58, 8.37], [3.18, 3.66, 2.36], [8.63, 2.38, 5.06], [0.99, 0.39, 9.36], [9.33, 7.09, 9.88], [0.7, 7.87, 4.42], [2.83, 7.91, 6.79], [4.54, 7.0, 8.93], [2.13, 9.97, 4.96]], "O": [[7.12, 0.86, 6.5], [8.97, 2.03, 7.51], [8.18, 8.45, 4.67], [0.53, 2.2, 1.42], [4.21, 1.09, 3.07], [10.09, 9.09, 1.48], [6.91, 7.86, 9.84], [8.31, 3.3, 9.9], [2.29, 10.05, 1.86], [2.7, 3.95, 7.18], [8.85, 4.84, 7.85], [8.33, 3.65, 2.41], [6.03, 9.51, 3.51], [10.15, 0.84, 3.51], [4.0, 2.86, 5.3], [9.6, 7.36, 7.09], [9.05, 6.43, 2.46], [5.23, 9.88, 8.34], [7.51, 8.33, 2.07], [7.95, 0.95, 1.84], [6.35, 5.24, 8.38], [4.74, 9.79, 5.79], [0.2, 5.17, 5.94], [6.63, 2.2, 3.87], [8.96, 9.44, 8.75], [4.08, 6.05, 2.04], [6.2, 6.86, 3.81], [5.43, 4.35, 3.76], [1.7, 7.72, 9.72], [1.63, 6.83, 2.2]], "Si": [[10.03, 5.79, 7.43], [7.02, 8.2, 3.64], [0.77, 0.82, 5.0], [9.49, 4.85, 2.33], [2.74, 2.55, 6.29], [5.71, 6.59, 7.55], [3.55, 6.91, 5.6], [2.99, 6.71, 3.09], [2.19, 1.57, 8.97]]}}, "density": {"method": "The volume that VASP's r²SCAN+rVV10 gave after the learned potential's quench.", "known_error": "It was 4% from the measured density (root mean square) in 45 oxide glasses and dense films.", "g_per_cm3": 3.0}, "thermal_conductivity": {"method": "Calculated by the harmonic theory of Allen and Feldman, in r²SCAN+rVV10 without spin, by our plane-wave PAW DFT code. That relaxed the cell's atoms again at its volume, to 0.003 eV/Å, and found its force constants by perturbation theory, at 500 eV and Γ. They were interpolated to 4×4×4 wavevectors, with the long-ranged forces of the Born charges. A mode's diffusivity sums its couplings to the others by the heat flux, and we gave that sum's delta function a Gaussian's standard deviation of 1.7 meV, which is four spacings of the lower half of the modes. The modes have Bose–Einstein statistics, and the structure is frozen at every temperature. Anharmonicity, the long free paths of sound waves, any electrons' heat and a film's interfaces are left out.", "known_error": "It usually reads low, and it failed its check on films. For about 55 bulk oxide glasses at room temperature, it gave a median 0.8 of the measured value, and 0.65 to 1.1 for eight in ten. About a quarter of those were measured as diffusivities, which we multiplied by our own heat capacities. For 19 oxide and nitride films the median was 0.8 too, but that range was 0.5 to 1.6, and it predicted the changes between one laboratory's films no better than assuming none. In–Zn and In–Ga–Zn oxides read 0.45 to 0.75, and no oxide of Hf or Zr could be checked. Other temperatures are nearly unchecked, and the cold values can be much lower still, as Si₃N₄'s was at 100 K.", "cautions": ["Some of these results are doubtful; see the notes after them."], "at_300_k_w_per_m_k": 1.34, "along_x_y_and_z_at_300_k_w_per_m_k": [1.26, 1.35, 1.4], "by_temperature_w_per_m_k": {"100 K": 0.525, "150 K": 0.825, "200 K": 1.05, "250 K": 1.21, "300 K": 1.34, "400 K": 1.5, "500 K": 1.59, "600 K": 1.65}, "notes_on_the_results": {"cautions": ["In this cell, halving or doubling the Gaussian changes the value at 100 K by 13%."]}}, "dielectric_response": {"method": "Perturbation theory in r²SCAN+rVV10 by our DFT code, on a shifted 2×2×2 mesh, with the ions' part from the harmonic modes at Γ. One soft mode can dominate that part in a cell.", "known_error": "These weren't themselves checked against measurements. In 356 oxide cells both constants were a median 2% above those of a method in VASP, whose static constant erred by about 25% against measured oxides. That one was 1.6 to 1.8 times too high for five of nine films with much La or Zr, and only 0.4 to 0.6 of the four highest measured constants, those of Nb₂O₅, SrTa₂O₆, LaLuO₃ and a bismuth borate.", "electronic_dielectric_constant": 3.39, "static_dielectric_constant": 8.97, "mean_born_charges_e": {"Al": 2.78, "B": 1.98, "N": -2.22, "O": -1.96, "Si": 3.09}}, "run_times": ["r²SCAN+rVV10 relaxation, perturbation theory with a field and Allen–Feldman sums in our DFT code (99 atoms): 326 s on 16 vCPUs (AMD EPYC)."]}